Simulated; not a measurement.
{"formula": "Mn2V3W(PO4)6", "space_group": "P1", "property": "electric field gradients and quadrupole couplings", "method": {"name": "r²SCAN+U (U = 1.7 eV on Mn, 1 eV on V and 3 eV on W)", "program": "dft", "known_error": "In our tests on 74 crystals, none a known magnet or with a U, 83 quadrupole couplings lay typically 10% from the measured ones, but small ones can be far off, and in four salts with nearly degenerate d orbitals Fe's Mössbauer splittings were mostly 1.6 to 3 times too large."}, "notes": ["The gradients are for atoms at rest. Vzz is the tensor's principal value of largest size. A coupling is the size of eQVzz/h, for the isotope's tabulated quadrupole moment Q (Stone, IAEA, INDC(NDS)-0833, 2021). A site's number counts its element's sites in the structure's order.", "Spin–orbit coupling is left out, which can move the gradients at and beside W. In our tests it moved some heavy elements' by next to nothing, and Bi's in Bi₂Se₃ by over half.", "We haven't compared a gradient at W with measurement, so the known error doesn't cover it.", "The gradients are those of the magnetic state, whose order, uneven filling of the orbitals or slight distortion can give a site a gradient or an asymmetry that the structure's symmetry forbids. Where it makes a site's atoms differ, the largest is given. An NQR line leaves out the hyperfine field of that order, which would split it.", "The remaining notes are on the crystal's structure and ground state.", "The gap in r²SCAN+U may be too narrow, but a U on Mo or W can also open a gap in a crystal that is really a metal.", "The magnetic orders were compared without spin–orbit coupling, which is strong on W, and can change which is lowest.", "r²SCAN+U can choose the wrong magnetic order, or give one to a crystal that really has none.", "With a U, an order of the d orbitals can distort a crystal far more than it really does."], "caution": "Some of these results are doubtful; see the notes after them.", "values": {"sites": {"Mn1": {"Vzz_1e21_V_per_m2": -3.36, "asymmetry": 0.35, "isotope": "55Mn", "quadrupole_coupling_size_MHz": 26.8, "highest_NQR_line_MHz": 7.86}, "Mn2": {"Vzz_1e21_V_per_m2": -3.59, "asymmetry": 0.27, "isotope": "55Mn", "quadrupole_coupling_size_MHz": 28.6, "highest_NQR_line_MHz": 8.46}, "V1": {"Vzz_1e21_V_per_m2": -6.98, "asymmetry": 0.99, "isotope": "51V", "quadrupole_coupling_size_MHz": 8.78, "highest_NQR_line_MHz": 1.68}, "V2": {"Vzz_1e21_V_per_m2": -7.08, "asymmetry": 0.9, "Vzz_axis": "at 71° to its shortest bond (to O)", "isotope": "51V", "quadrupole_coupling_size_MHz": 8.9, "highest_NQR_line_MHz": 1.74}, "V3": {"Vzz_1e21_V_per_m2": -6.93, "asymmetry": 0.92, "Vzz_axis": "at 79° to its shortest bond (to O)", "isotope": "51V", "quadrupole_coupling_size_MHz": 8.71, "highest_NQR_line_MHz": 1.7}, "W": {"Vzz_1e21_V_per_m2": -34.7, "asymmetry": 0.04}, "P1": {"Vzz_1e21_V_per_m2": 3.6, "asymmetry": 0.39}, "P2": {"Vzz_1e21_V_per_m2": 3.35, "asymmetry": 0.16}, "P3": {"Vzz_1e21_V_per_m2": 3.74, "asymmetry": 0.6}, "P4": {"Vzz_1e21_V_per_m2": 3.39, "asymmetry": 0.43}, "P5": {"Vzz_1e21_V_per_m2": 3.4, "asymmetry": 0.56}, "P6": {"Vzz_1e21_V_per_m2": 3.13, "asymmetry": 0.25}, "O1": {"Vzz_1e21_V_per_m2": 9.73, "asymmetry": 0.61, "isotope": "17O", "quadrupole_coupling_size_MHz": 6.02, "highest_NQR_line_MHz": 1.7}, "O2": {"Vzz_1e21_V_per_m2": 9.48, "asymmetry": 0.47, "isotope": "17O", "quadrupole_coupling_size_MHz": 5.87, "highest_NQR_line_MHz": 1.69}, "O3": {"Vzz_1e21_V_per_m2": 9.9, "asymmetry": 0.19, "isotope": "17O", "quadrupole_coupling_size_MHz": 6.13, "highest_NQR_line_MHz": 1.83}, "O4": {"Vzz_1e21_V_per_m2": 9.75, "asymmetry": 0.16, "isotope": "17O", "quadrupole_coupling_size_MHz": 6.03, "highest_NQR_line_MHz": 1.8}, "O5": {"Vzz_1e21_V_per_m2": 9.47, "asymmetry": 0.63, "isotope": "17O", "quadrupole_coupling_size_MHz": 5.86, "highest_NQR_line_MHz": 1.65}, "O6": {"Vzz_1e21_V_per_m2": 9.6, "asymmetry": 0.6, "isotope": "17O", "quadrupole_coupling_size_MHz": 5.94, "highest_NQR_line_MHz": 1.68}, "O7": {"Vzz_1e21_V_per_m2": 9.78, "asymmetry": 0.07, "isotope": "17O", "quadrupole_coupling_size_MHz": 6.05, "highest_NQR_line_MHz": 1.81}, "O8": {"Vzz_1e21_V_per_m2": 9.56, "asymmetry": 0.15, "isotope": "17O", "quadrupole_coupling_size_MHz": 5.92, "highest_NQR_line_MHz": 1.77}, "O9": {"Vzz_1e21_V_per_m2": 9.45, "asymmetry": 0.48, "isotope": "17O", "quadrupole_coupling_size_MHz": 5.85, "highest_NQR_line_MHz": 1.69}, "O10": {"Vzz_1e21_V_per_m2": 9.27, "asymmetry": 0.55, "isotope": "17O", "quadrupole_coupling_size_MHz": 5.74, "highest_NQR_line_MHz": 1.64}, "O11": {"Vzz_1e21_V_per_m2": 9.89, "asymmetry": 0.23, "isotope": "17O", "quadrupole_coupling_size_MHz": 6.12, "highest_NQR_line_MHz": 1.82}, "O12": {"Vzz_1e21_V_per_m2": 10.0, "asymmetry": 0.15, "isotope": "17O", "quadrupole_coupling_size_MHz": 6.19, "highest_NQR_line_MHz": 1.85}, "O13": {"Vzz_1e21_V_per_m2": 9.38, "asymmetry": 0.42, "isotope": "17O", "quadrupole_coupling_size_MHz": 5.81, "highest_NQR_line_MHz": 1.69}, "O14": {"Vzz_1e21_V_per_m2": 9.39, "asymmetry": 0.58, "isotope": "17O", "quadrupole_coupling_size_MHz": 5.81, "highest_NQR_line_MHz": 1.65}, "O15": {"Vzz_1e21_V_per_m2": 10.3, "asymmetry": 0.27, "isotope": "17O", "quadrupole_coupling_size_MHz": 6.4, "highest_NQR_line_MHz": 1.89}, "O16": {"Vzz_1e21_V_per_m2": 9.78, "asymmetry": 0.1, "isotope": "17O", "quadrupole_coupling_size_MHz": 6.05, "highest_NQR_line_MHz": 1.81}, "O17": {"Vzz_1e21_V_per_m2": 9.46, "asymmetry": 0.52, "isotope": "17O", "quadrupole_coupling_size_MHz": 5.86, "highest_NQR_line_MHz": 1.68}, "O18": {"Vzz_1e21_V_per_m2": 9.57, "asymmetry": 0.52, "isotope": "17O", "quadrupole_coupling_size_MHz": 5.93, "highest_NQR_line_MHz": 1.7}, "O19": {"Vzz_1e21_V_per_m2": 10.6, "asymmetry": 0.28, "isotope": "17O", "quadrupole_coupling_size_MHz": 6.57, "highest_NQR_line_MHz": 1.94}, "O20": {"Vzz_1e21_V_per_m2": 9.69, "asymmetry": 0.1, "isotope": "17O", "quadrupole_coupling_size_MHz": 6.0, "highest_NQR_line_MHz": 1.8}, "O21": {"Vzz_1e21_V_per_m2": 9.54, "asymmetry": 0.52, "isotope": "17O", "quadrupole_coupling_size_MHz": 5.9, "highest_NQR_line_MHz": 1.69}, "O22": {"Vzz_1e21_V_per_m2": 9.48, "asymmetry": 0.55, "isotope": "17O", "quadrupole_coupling_size_MHz": 5.87, "highest_NQR_line_MHz": 1.67}, "O23": {"Vzz_1e21_V_per_m2": 9.52, "asymmetry": 0.08, "isotope": "17O", "quadrupole_coupling_size_MHz": 5.9, "highest_NQR_line_MHz": 1.77}, "O24": {"Vzz_1e21_V_per_m2": 10.5, "asymmetry": 0.27, "isotope": "17O", "quadrupole_coupling_size_MHz": 6.48, "highest_NQR_line_MHz": 1.92}}}, "structure": {"cell": {"a": 8.551, "b": 8.565, "c": 8.614, "alpha": 119.69, "beta": 90.29, "gamma": 119.63}, "sites": [["Mn", "1a", 0, 0, 0], ["Mn", "1a", 0.4986, 0.0046, 0.503], ["V", "1a", 0.1396, 0.7211, 0.8629], ["V", "1a", 0.3545, 0.2896, 0.6451], ["V", "1a", 0.642, 0.7252, 0.3624], ["W", "1a", 0.8543, 0.2948, 0.1479], ["P", "1a", 0.0418, 0.806, 0.2577], ["P", "1a", 0.2522, 0.5112, 0.4676], ["P", "1a", 0.4516, 0.2164, 0.9606], ["P", "1a", 0.5348, 0.7952, 0.0448], ["P", "1a", 0.7451, 0.5087, 0.549], ["P", "1a", 0.9567, 0.2187, 0.7524], ["O", "1a", 0.0528, 0.8333, 0.0945], ["O", "1a", 0.0846, 0.3377, 0.2691], ["O", "1a", 0.1154, 0.1946, 0.6999], ["O", "1a", 0.1874, 0.6243, 0.62], ["O", "1a", 0.2351, 0.9691, 0.415], ["O", "1a", 0.2605, 0.0358, 0.944], ["O", "1a", 0.3018, 0.3752, 0.4906], ["O", "1a", 0.3822, 0.8273, 0.0127], ["O", "1a", 0.411, 0.6831, 0.4443], ["O", "1a", 0.4436, 0.1837, 0.7678], ["O", "1a", 0.499, 0.4342, 0.1182], ["O", "1a", 0.5077, 0.5888, 0.8853], ["O", "1a", 0.5588, 0.831, 0.2398], ["O", "1a", 0.5855, 0.3236, 0.5568], ["O", "1a", 0.6128, 0.1884, 0.0009], ["O", "1a", 0.6847, 0.6244, 0.5064], ["O", "1a", 0.7348, 0.9875, 0.0703], ["O", "1a", 0.762, 0.0413, 0.5952], ["O", "1a", 0.8129, 0.3915, 0.3885], ["O", "1a", 0.8858, 0.8247, 0.324], ["O", "1a", 0.9096, 0.6823, 0.739], ["O", "1a", 0.9352, 0.1859, 0.9193], ["O", "1a", 0.9955, 0.4387, 0.8221], ["O", "1a", 0.9976, 0.5761, 0.1882]], "relaxed_in": "r²SCAN+U (U = 1.7 eV on Mn, 1 eV on V and 3 eV on W)", "starting_structure": "a calculated one from the Materials Project"}, "ground_state": {"method": "r²SCAN+U", "program": "dft", "energy_above_hull_meV_per_atom": 18, "magnetic_order": "antiferromagnetic"}, "notes_on_the_results": {"notes": ["By Löwdin's projections, V1's d orbitals hold 3.17 electrons, and dxy + dx²−y² − (dxz + dyz)/2 − dz² is −0.54, with z along the axis of Vzz; V2's d orbitals hold 3.15 electrons, and dxy + dx²−y² − (dxz + dyz)/2 − dz² is −0.53, with z along the axis of Vzz; V3's d orbitals hold 3.16 electrons, and dxy + dx²−y² − (dxz + dyz)/2 − dz² is −0.54, with z along the axis of Vzz. These counts move charge from anions to cations, so they compare only between sites with like neighbours, and to about 0.03 electron. A positive imbalance makes Vzz more positive, but uneven p orbitals, which aren't counted, often outweigh it.", "Where the asymmetry is near 1, Vzz's sign and axis say little.", "The remaining notes are on the crystal's structure and ground state.", "The crystal's relaxation began in space group R3 with 36 atoms in the primitive cell, and didn't keep that symmetry.", "The electrons with a U may settle in several states, and this is the lowest that a search found in this cell."]}, "run_times": {"this_property": ["r²SCAN+U single point with electric field gradients (72 atoms, 45 k-points, spin-polarised): 9.3 min on 16 vCPUs (AMD EPYC).", "r²SCAN+U single point (72 atoms, 45 k-points, spin-polarised): 13 min on 16 vCPUs (AMD EPYC).", "Together these used 5.9 vCPU-hours."]}}